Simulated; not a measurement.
{"formula": "YNiSn3", "space_group": "I4mm", "property": "Mössbauer parameters", "of": {"nucleus": "119Sn"}, "method": {"name": "r²SCAN", "program": "dft", "known_error": "In our tests its isomer shifts missed 27 measured ones by 0.12 mm/s on average, and its splittings were typically a quarter off, and too large for tin(II)."}, "notes": ["The parameters are for atoms at rest. Velocities are for the γ ray of 23.87 keV. The splitting has the sign of eQVzz, for the excited level's tabulated quadrupole moment Q of −132 mb (Stone, IAEA, INDC(NDS)-0833, 2021). A site's number counts its element's sites in the structure's order.", "The isomer shift is against CaSnO₃ or SnO₂, from the density at the nucleus by a straight line that is fitted to the measured shifts of 27 sites. How well it ranks similar crystals hasn't been tested.", "Spin–orbit coupling is left out, which can move the gradients at and beside Sn. In our tests it moved some heavy elements' by next to nothing, and Bi's in Bi₂Se₃ by over half."], "caution": "The crystal's structure or ground state is in some doubt; see the notes after the results.", "structure": {"cell": {"a": 4.723, "c": 10.465}, "sites": [["Y", "2a", 0, 0, 0], ["Ni", "2a", 0, 0, 0.3056], ["Sn", "2a", 0, 0, 0.5393], ["Sn", "4b", 0, 0.5, 0.2266]], "relaxed_in": "r²SCAN", "starting_structure": "a guess, made by putting other elements into a known structure and scaling its cell"}, "values": {"sites": {"Sn1": {"isomer_shift_mm_per_s": 2.02, "quadrupole_splitting_mm_per_s": 0.43, "Vzz_1e21_V_per_m2": -5.15, "asymmetry": 0, "Vzz_axis": "along c (towards a neighbouring Ni)"}, "Sn2": {"isomer_shift_mm_per_s": 2.2, "quadrupole_splitting_mm_per_s": -1.78, "Vzz_1e21_V_per_m2": 19.8, "asymmetry": 0.73, "Vzz_axis": "at right angles to c"}}, "mean_isomer_shift_mm_per_s": 2.14}, "ground_state": {"method": "r²SCAN", "program": "dft", "energy_above_hull_meV_per_atom": 162, "magnetic_order": "none"}, "notes_on_the_results": {"notes": ["By Löwdin's projections, Sn1's valence shell holds 1.45 s and 2.88 p electrons, of which the p orbital along the axis of Vzz holds 0.97 electrons, and the two across it 0.96 each on average; Sn2's valence shell holds 1.51 s and 2.72 p electrons, of which the p orbital along the axis of Vzz holds 0.75 electrons, and the two across it 0.99 each on average. These counts move charge from anions to cations, so they compare only between sites with like neighbours, and to about 0.03 electron. In our tests such counts followed large changes of a gradient, but not always those of about 10%. In a few test crystals an s electron was worth about +3.6 mm/s of shift, and a p electron −0.4.", "The remaining notes are on the crystal's structure and ground state.", "The crystal's relaxation moved far from the starting structure.", "Another structure of this formula, one built by analogy with a form of YNiGe₃, in space group Cmmm, lies 148 meV per atom below the crystal."]}, "run_times": {"this_property": ["r²SCAN single point with electric field gradients, 2 runs (5 atoms): 35 s (1,600 k-points) and 72 s (3,456 k-points) on 4 vCPUs (Intel Xeon).", "r²SCAN single point (5 atoms, 864 k-points): 24 s on 4 vCPUs (Intel Xeon).", "Together these used 8.7 vCPU-minutes."]}}